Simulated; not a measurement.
{"formula": "TlSr2Nb3O10", "space_group": "P4/mmm", "property": "Bader charges", "method": {"name": "r²SCAN, with Bader's analysis of the density", "program": "our DFT code", "known_error": "In our tests on over 100 crystals, our DFT code's and VASP's mean charges of an element differed by 0.01 e in the median, and by about 0.3 e at most, in perchlorates, where our DFT code's match a calculation with all the electrons."}, "notes": ["Sites are numbered by element in the order of the structure's list, and are given only where an element's atoms differ by 0.05 e or more.", "A Bader charge is not an oxidation state: in a salt it's usually smaller, and in an alloy it also counts how the atoms share the space.", "Our own script averages the atoms' charges, and gives any maximum of the density on a bond between two like atoms of a non-metal or metalloid to those atoms.", "The values leave out spin–orbit coupling.", "The remaining notes are on the crystal's structure and ground state.", "The gap in r²SCAN is typically 20 to 30% too narrow, by our tests."], "values": {"mean_charges_e": {"Tl": 0.85, "Sr": 1.64, "Nb": 2.84, "O": -1.27}, "charges_of_unlike_sites_e": {"Nb1": 2.88, "Nb2": 2.82, "O1": -1.32, "O2": -1.08, "O3": -1.34, "O4": -1.3}, "mean_basin_volumes_Å3": {"Tl": 31.6, "Sr": 15.8, "Nb": 9.2, "O": 14.4}}, "structure": {"cell": {"a": 3.927, "c": 15.195}, "sites": [["Tl", "1a", 0, 0, 0], ["Sr", "2g", 0, 0, 0.3537], ["Nb", "1d", 0.5, 0.5, 0.5], ["Nb", "2h", 0.5, 0.5, 0.2122], ["O", "2e", 0, 0.5, 0.5], ["O", "2h", 0.5, 0.5, 0.0961], ["O", "2h", 0.5, 0.5, 0.3715], ["O", "4i", 0, 0.5, 0.2397]], "relaxed_in": "r²SCAN", "starting_structure": "a calculated one, made by putting other elements into a structure from the Materials Project or the Crystallography Open Database and relaxing it with the learned potential PET-OMat"}, "ground_state": {"method": "r²SCAN", "program": "our DFT code", "energy_above_hull_meV_per_atom": 11, "magnetic_order": "none"}, "run_times": {"this_property": ["Our DFT code, r²SCAN single point with Bader charges (16 atoms, 196 k-points): 28 s on 4 vCPUs (Intel Xeon)."]}}